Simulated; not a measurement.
{"formula": "Cd3ZnTe4", "space_group": "I-42m", "property": "point defect", "of": {"defect": "Al on Zn's site"}, "method": {"name": "r²SCAN+rVV10 supercell at one k-point, searched from several starting structures in PBEsol, corrected for its size, and set against HSE06's band edges", "program": "VASP 6.6.1, with our DFT code for the band edges and the permittivity, and pydefect 0.10.1 for the correction", "known_error": "Twenty donors' levels were 0.15 eV from measured ones on average, but the seven deeper than 0.1 eV were 0.4 off and the worst 1.4; formation energies were 0.5 eV off for Schottky and Frenkel pairs, nearly all in halides, and a like calculation of neutral oxygen vacancies was 0.8 eV off."}, "notes": ["Charges from +1 to −1 were calculated, in a supercell of 48 atoms whose images lie 12.0 Å apart. There, at one mean-value k-point, away from Γ, VASP relaxed eight defect structures with PBEsol, and then, with r²SCAN+rVV10, the best at each charge that the defect held. A relaxation stops, often at its first step in the second functional, once it is predicted to gain under 4 meV more in the first or 8 meV in the second, and that gain is counted. One that runs out of steps may have up to 50 meV left. The size correction (after Kumagai and Oba) uses a static permittivity of 10.4 to 10.5 by axis.", "Only the nearest neighbours are listed, so longer bonds may be left out.", "The remaining notes are on the crystal's structure and ground state.", "The gap in r²SCAN+rVV10 is typically 20 to 30% too narrow, by our tests.", "With spin–orbit coupling a gap in r²SCAN+rVV10 is usually too narrow, so it needn't be nearer the real one than the gap without."], "caution": "Some of these results are doubtful; see the notes after them.", "values": {"host_band_gap_eV": 1.71, "stable_charges": [1, 0], "transition_levels": [{"charges": "+1/0", "above_valence_band_eV": 1.7, "below_conduction_band_eV": 0.01, "kind": "shallow donor"}], "formation_energy_with_fermi_level_at_valence_band_top_eV": {"+1": -0.98, "0": 0.71}, "formation_energy_with_fermi_level_in_mid_gap_eV": -0.13, "growth_for_these_energies": {"favours_the_defect": "most", "chemical_potentials_from_elements_at_0_K_eV": {"Al": 0.0, "Zn": -0.12}, "in_equilibrium_with": ["elemental Al", "solid CdTe from the Materials Project", "solid CdAl₂Te₄ from the Materials Project"]}}, "structure": {"cell": {"a": 6.409, "c": 12.79}, "sites": [["Cd", "2a", 0, 0, 0], ["Cd", "4d", 0, 0.5, 0.25], ["Zn", "2b", 0, 0, 0.5], ["Te", "8i", 0.2377, 0.2377, 0.3803]], "relaxed_in": "r²SCAN+rVV10", "starting_structure": "a calculated one from the Alexandria database"}, "ground_state": {"method": "r²SCAN+rVV10", "program": "our DFT code", "energy_above_hull_meV_per_atom": 4, "magnetic_order": "none"}, "notes_on_the_results": {"notes": ["Aligned by the mean electrostatic potential, HSE06's valence-band top lies 0.23 eV below r²SCAN+rVV10's, and its conduction-band bottom 0.19 eV above r²SCAN+rVV10's, whose gap is 1.29 eV with the supercell's settings. These values leave out spin–orbit coupling, which narrows the ground state's gap by 0.27 eV. Unless it is said below, a deep level stays put while those edges move, so its depth changes by that edge's shift.", "The level (+1/0) is shallow: no deeper state of its electron was found by a search that began in PBEsol, and a hydrogen-like model with a calculated band mass of 0.11 free-electron masses binds it by roughly 0.014 eV.", "At a charge of +1, it has 4 Te at 2.65 Å, where Zn had 4 Te at 2.64 Å.", "These energies put the crystal 4 meV per atom above its competing phases of other formulas, which is within the functional's error, so it is taken as level with them, which narrows the chemical potentials' range or fixes them.", "At a charge of −1 the extra electrons spread widely from each of the search's usual starting structures that settled in PBEsol, whose conduction band lies too low. So three distorted starting structures were relaxed again at a k-point where that band lies 0.50 eV higher. The lowest structure that kept those electrons localised was relaxed in r²SCAN+rVV10 at the usual k-point, and kept them there too.", "With the Fermi level at the valence-band top, the formation energy is 3.27 eV at a charge of −1. By these runs that charge is never stable, and in a larger cell the defect may not keep it.", "With the Fermi level less than 0.98 eV above the valence-band top its energy is below zero, so it would form until it had pushed the Fermi level back."]}, "run_times": {"this_property": ["Our DFT code, r²SCAN single point, 2 runs (8 atoms): 5 s (32 k-points) and 12 s (147 k-points) on 4 vCPUs (Intel Xeon).", "Our DFT code, r²SCAN single point with band energies, 3 runs (8 atoms): from 6 s (32 k-points, bands at 3 k-points) to 19 s (32 k-points, bands at 39 k-points) on 4 vCPUs, summing to 40 s.", "Our DFT code, HSE06 single point (8 atoms, 75 k-points): 46 s on 16 vCPUs (Intel Xeon).", "Our DFT code, r²SCAN DFPT Γ-point phonons, permittivity and Born charges with their ground state (8 atoms, 5×5×5 k-mesh, 7×7×7 k-mesh for the density and further k-points of its own for the field's response): 4.1 min on 4 vCPUs (Intel Xeon 6975P-C).", "pydefect, finite-size charge corrections, 9 runs: 2 to 4 s each on 4 vCPUs, summing to 29 s.", "Its runs, timed or not, include those on the perfect crystal, and any on an element, but not those behind its hull of competing phases."]}}